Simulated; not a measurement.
{"material": "amorphous B₀.₈La₀.₂O₁.₅ on 4H-SiC", "family": "amorphous insulators on GaN and silicon carbide", "design": {"channel": "4H-SiC", "host": "B", "guest": "La", "share": 0.2, "nitrogen": 0}, "what": "one periodic stack of amorphous B₀.₈La₀.₂O₁.₅ and 4H-SiC(0001), with two interfaces", "formula": "La9B37C120H24O81Si120", "method": "Quenched from the melt with the learned potential PET-MAD, and partly relaxed in r²SCAN with the channel's inner planes held. The barriers use this stack's line-up, HSE06 edges for the channel, and dielectric-dependent PBE0 edges for the vibrating glass. The channel is two mirrored halves, whose backs are capped with hydrogen and face each other across a gap.", "check_against_measurements": {"summary": "Barriers for holes were compared with 18 photoemission values from three groups, mostly of simple oxides on GaN. A change of insulator within one group's values was 0.63 eV off, against 1.03 eV for predicting no change, but among the metal oxides alone it was hardly better than predicting no change. Barriers for electrons failed the same check (1.6 eV off, no better than no change), and oxynitrides, the interface's own dipole and the other properties are unchecked.", "properties": {"barrier for holes": {"bar": "missed, with an error in a change of 0.63 eV, where 0.5 was allowed and predicting no change gives 1.03", "least_change_taken_as_resolved": "0.65 eV"}}, "failed": {"barrier for electrons": "an error in a change of 1.63 eV, against a bar of 0.50 and 1.60 for predicting no change"}}, "known_limit": "Against 12 measured cases on GaN and SiC, ten of this method's conduction edges were within about 0.8 eV, as often high as low. MgO's was about 3 eV too low, and that of an oxide of Al and Ti 1.5 eV too high. So a change in the barrier for electrons between insulators was no better than predicting none.", "caveats": ["By our own rule, a cell is partly crystallised if its cations' strongest Bragg peak is over half a perfect crystal's. Glassy ones have 0.15 to 0.4 of it, and some lie between.", "The hybrid's gaps of these glasses can miss those of real films by about 2 eV either way. Silica's is 9.9 eV against a measured 8.9 (Afanas'ev and Stesmans, 2000), and MgO's barriers on GaN are 2.3 eV for holes and 0.1 for electrons, against a measured 1.2 and 2.8 (Supardan and colleagues, 2019)."], "quench_ps": 14.1, "partly_crystallised": false, "strongest_bragg_peak_of_the_cations": 0.193, "barriers_ev": {"electrons": 2.291, "holes": 2.658}, "r2scan_gap_at_one_k_point_ev": 2.821, "largest_force_left_ev_angstrom": 0.132, "structure_from_learned_potential": {"lattice_angstrom": [[9.228, 5.328, 0.0], [-9.228, 5.328, 0.0], [0.0, 0.0, 45.7]], "sites_fractional": [["Si", 0.9913, 0.5004, 0.6002], ["Si", 0.1661, 0.8393, 0.5999], ["Si", 0.9902, 0.9994, 0.5999], ["Si", 0.1668, 0.3389, 0.5993], ["Si", 0.3253, 0.6587, 0.5994], ["Si", 0.3285, 0.1619, 0.6008], ["Si", 0.4997, 0.5006, 0.5987], ["Si", 0.6572, 0.8355, 0.5983], ["Si", 0.4975, 0.9947, 0.5987], ["Si", 0.6621, 0.3271, 0.6014], ["Si", 0.8224, 0.6643, 0.5991], ["Si", 0.8368, 0.1676, 0.5967], ["C", 0.1614, 0.6679, 0.5871], ["C", 0.3333, 0.0007, 0.5856], ["C", 0.1616, 0.1657, 0.5875], ["C", 0.3335, 0.4988, 0.5848], ["C", 0.4903, 0.8271, 0.5847], ["C", 0.4956, 0.3298, 0.5872], ["C", 0.6621, 0.6694, 0.5851], ["C", 0.8276, 0.9965, 0.5843], ["C", 0.6654, 0.1637, 0.5861], ["C", 0.8254, 0.4987, 0.5863], ["C", 0.9943, 0.8326, 0.5874], ["C", 0.0003, 0.3391, 0.5851], ["Si", 0.1658, 0.6671, 0.5451], ["Si", 0.3336, 0.0002, 0.5445], ["Si", 0.1658, 0.1666, 0.5452], ["Si", 0.3337, 0.4999, 0.5441], ["Si", 0.498, 0.8318, 0.544], ["Si", 0.499, 0.3322, 0.5452], ["Si", 0.6658, 0.6673, 0.5441], ["Si", 0.8324, 0.9989, 0.5437], ["Si", 0.6662, 0.1664, 0.5446], ["Si", 0.8317, 0.4995, 0.5448], ["Si", 0.9988, 0.8331, 0.545], ["Si", 0.0005, 0.3351, 0.5442], ["C", 0.1667, 0.5, 0.5309], ["C", 0.3333, 0.8333, 0.5309], ["C", 0.1667, 1.0, 0.5309], ["C", 0.3333, 0.3333, 0.5309], ["C", 0.5, 0.6667, 0.5309], ["C", 0.5, 0.1667, 0.5309], ["C", 0.6667, 0.5, 0.5309], ["C", 0.8333, 0.8333, 0.5309], ["C", 0.6667, 1.0, 0.5309], ["C", 0.8333, 0.3333, 0.5309], ["C", 0.0, 0.6667, 0.5309], ["C", 0.0, 0.1667, 0.5309], ["Si", 0.1667, 0.5, 0.4895], ["Si", 0.3333, 0.8333, 0.4895], ["Si", 0.1667, 1.0, 0.4895], ["Si", 0.3333, 0.3333, 0.4895], ["Si", 0.5, 0.6667, 0.4895], ["Si", 0.5, 0.1667, 0.4895], ["Si", 0.6667, 0.5, 0.4895], ["Si", 0.8333, 0.8333, 0.4895], ["Si", 0.6667, 1.0, 0.4895], ["Si", 0.8333, 0.3333, 0.4895], ["Si", 0.0, 0.6667, 0.4895], ["Si", 0.0, 0.1667, 0.4895], ["C", 0.1667, 0.6667, 0.4757], ["C", 0.3333, 0.0, 0.4757], ["C", 0.1667, 0.1667, 0.4757], ["C", 0.3333, 0.5, 0.4757], ["C", 0.5, 0.8333, 0.4757], ["C", 0.5, 0.3333, 0.4757], ["C", 0.6667, 0.6667, 0.4757], ["C", 0.8333, 0.0, 0.4757], ["C", 0.6667, 0.1667, 0.4757], ["C", 0.8333, 0.5, 0.4757], ["C", 0.0, 0.8333, 0.4757], ["C", 0.0, 0.3333, 0.4757], ["Si", 0.1667, 0.6667, 0.4344], ["Si", 0.3333, 0.0, 0.4344], ["Si", 0.1667, 0.1667, 0.4344], ["Si", 0.3333, 0.5, 0.4344], ["Si", 0.5, 0.8333, 0.4344], ["Si", 0.5, 0.3333, 0.4344], ["Si", 0.6667, 0.6667, 0.4344], ["Si", 0.8333, 0.0, 0.4344], ["Si", 0.6667, 0.1667, 0.4344], ["Si", 0.8333, 0.5, 0.4344], ["Si", 0.0, 0.8333, 0.4344], ["Si", 0.0, 0.3333, 0.4344], ["C", 1.0, 0.5, 0.4207], ["C", 0.1667, 0.8333, 0.4207], ["C", 0.0, 0.0, 0.4207], ["C", 0.1667, 0.3333, 0.4207], ["C", 0.3333, 0.6667, 0.4207], ["C", 0.3333, 0.1667, 0.4207], ["C", 0.5, 0.5, 0.4207], ["C", 0.6667, 0.8333, 0.4207], ["C", 0.5, 1.0, 0.4207], ["C", 0.6667, 0.3333, 0.4207], ["C", 0.8333, 0.6667, 0.4207], ["C", 0.8333, 0.1667, 0.4207], ["Si", 1.0, 0.5, 0.3793], ["Si", 0.1667, 0.8333, 0.3793], ["Si", 0.0, 0.0, 0.3793], ["Si", 0.1667, 0.3333, 0.3793], ["Si", 0.3333, 0.6667, 0.3793], ["Si", 0.3333, 0.1667, 0.3793], ["Si", 0.5, 0.5, 0.3793], ["Si", 0.6667, 0.8333, 0.3793], ["Si", 0.5, 1.0, 0.3793], ["Si", 0.6667, 0.3333, 0.3793], ["Si", 0.8333, 0.6667, 0.3793], ["Si", 0.8333, 0.1667, 0.3793], ["C", 0.1667, 0.6667, 0.3655], ["C", 0.3333, 0.0, 0.3655], ["C", 0.1667, 0.1667, 0.3655], ["C", 0.3333, 0.5, 0.3655], ["C", 0.5, 0.8333, 0.3655], ["C", 0.5, 0.3333, 0.3655], ["C", 0.6667, 0.6667, 0.3655], ["C", 0.8333, 0.0, 0.3655], ["C", 0.6667, 0.1667, 0.3655], ["C", 0.8333, 0.5, 0.3655], ["C", 0.0, 0.8333, 0.3655], ["C", 0.0, 0.3333, 0.3655], ["H", 0.1667, 0.6667, 0.3421], ["H", 0.3333, 0.0, 0.3421], ["H", 0.1667, 0.1667, 0.3421], ["H", 0.3333, 0.5, 0.3421], ["H", 0.5, 0.8333, 0.3421], ["H", 0.5, 0.3333, 0.3421], ["H", 0.6667, 0.6667, 0.3421], ["H", 0.8333, 0.0, 0.3421], ["H", 0.6667, 0.1667, 0.3421], ["H", 0.8333, 0.5, 0.3421], ["H", 0.0, 0.8333, 0.3421], ["H", 0.0, 0.3333, 0.3421], ["Si", 0.0018, 0.5002, 0.9986], ["Si", 0.1688, 0.832, 0.9995], ["Si", 0.0067, 0.005, 0.0002], ["Si", 0.1731, 0.3386, 0.0014], ["Si", 0.3338, 0.6603, 0.0008], ["Si", 0.3311, 0.1654, 0.0002], ["Si", 0.4966, 0.4995, 0.0013], ["Si", 0.6658, 0.8319, 0.001], ["Si", 0.5056, 0.996, 0.0008], ["Si", 0.6645, 0.3313, 0.9986], ["Si", 0.8316, 0.6669, 0.9972], ["Si", 0.8346, 0.1685, 0.9995], ["C", 0.1679, 0.6658, 0.0131], ["C", 0.337, 0.9995, 0.0126], ["C", 0.1687, 0.169, 0.0148], ["C", 0.335, 0.5001, 0.0164], ["C", 0.4993, 0.8294, 0.0146], ["C", 0.4987, 0.3325, 0.0132], ["C", 0.6669, 0.6658, 0.0134], ["C", 0.8354, 0.9999, 0.0129], ["C", 0.6674, 0.1662, 0.0138], ["C", 0.8341, 0.5005, 0.0118], ["C", 0.0013, 0.8335, 0.0122], ["C", 0.0021, 0.3347, 0.0131], ["Si", 0.1665, 0.6662, 0.0548], ["Si", 0.3341, 1.0, 0.0548], ["Si", 0.1671, 0.1673, 0.0556], ["Si", 0.3336, 0.5, 0.0563], ["Si", 0.4997, 0.8324, 0.0556], ["Si", 0.4996, 0.3331, 0.0549], ["Si", 0.6669, 0.6665, 0.055], ["Si", 0.8339, 0.0001, 0.0548], ["Si", 0.6668, 0.1669, 0.055], ["Si", 0.8336, 0.5002, 0.0541], ["Si", 0.9999, 0.8329, 0.0544], ["Si", 0.0001, 0.3338, 0.0548], ["C", 0.1667, 0.5, 0.0688], ["C", 0.3333, 0.8333, 0.0688], ["C", 0.1667, 1.0, 0.0688], ["C", 0.3333, 0.3333, 0.0688], ["C", 0.5, 0.6667, 0.0688], ["C", 0.5, 0.1667, 0.0688], ["C", 0.6667, 0.5, 0.0688], ["C", 0.8333, 0.8333, 0.0688], ["C", 0.6667, 1.0, 0.0688], ["C", 0.8333, 0.3333, 0.0688], ["C", 0.0, 0.6667, 0.0688], ["C", 0.0, 0.1667, 0.0688], ["Si", 0.1667, 0.5, 0.1102], ["Si", 0.3333, 0.8333, 0.1102], ["Si", 0.1667, 1.0, 0.1102], ["Si", 0.3333, 0.3333, 0.1102], ["Si", 0.5, 0.6667, 0.1102], ["Si", 0.5, 0.1667, 0.1102], ["Si", 0.6667, 0.5, 0.1102], ["Si", 0.8333, 0.8333, 0.1102], ["Si", 0.6667, 1.0, 0.1102], ["Si", 0.8333, 0.3333, 0.1102], ["Si", 0.0, 0.6667, 0.1102], ["Si", 0.0, 0.1667, 0.1102], ["C", 0.1667, 0.6667, 0.124], ["C", 0.3333, 0.0, 0.124], ["C", 0.1667, 0.1667, 0.124], ["C", 0.3333, 0.5, 0.124], ["C", 0.5, 0.8333, 0.124], ["C", 0.5, 0.3333, 0.124], ["C", 0.6667, 0.6667, 0.124], ["C", 0.8333, 0.0, 0.124], ["C", 0.6667, 0.1667, 0.124], ["C", 0.8333, 0.5, 0.124], ["C", 0.0, 0.8333, 0.124], ["C", 0.0, 0.3333, 0.124], ["Si", 0.1667, 0.6667, 0.1653], ["Si", 0.3333, 0.0, 0.1653], ["Si", 0.1667, 0.1667, 0.1653], ["Si", 0.3333, 0.5, 0.1653], ["Si", 0.5, 0.8333, 0.1653], ["Si", 0.5, 0.3333, 0.1653], ["Si", 0.6667, 0.6667, 0.1653], ["Si", 0.8333, 0.0, 0.1653], ["Si", 0.6667, 0.1667, 0.1653], ["Si", 0.8333, 0.5, 0.1653], ["Si", 0.0, 0.8333, 0.1653], ["Si", 0.0, 0.3333, 0.1653], ["C", 1.0, 0.5, 0.1789], ["C", 0.1667, 0.8333, 0.1789], ["C", 0.0, 0.0, 0.1789], ["C", 0.1667, 0.3333, 0.1789], ["C", 0.3333, 0.6667, 0.1789], ["C", 0.3333, 0.1667, 0.1789], ["C", 0.5, 0.5, 0.1789], ["C", 0.6667, 0.8333, 0.1789], ["C", 0.5, 1.0, 0.1789], ["C", 0.6667, 0.3333, 0.1789], ["C", 0.8333, 0.6667, 0.1789], ["C", 0.8333, 0.1667, 0.1789], ["Si", 1.0, 0.5, 0.2204], ["Si", 0.1667, 0.8333, 0.2204], ["Si", 0.0, 0.0, 0.2204], ["Si", 0.1667, 0.3333, 0.2204], ["Si", 0.3333, 0.6667, 0.2204], ["Si", 0.3333, 0.1667, 0.2204], ["Si", 0.5, 0.5, 0.2204], ["Si", 0.6667, 0.8333, 0.2204], ["Si", 0.5, 1.0, 0.2204], ["Si", 0.6667, 0.3333, 0.2204], ["Si", 0.8333, 0.6667, 0.2204], ["Si", 0.8333, 0.1667, 0.2204], ["C", 0.1667, 0.6667, 0.2342], ["C", 0.3333, 0.0, 0.2342], ["C", 0.1667, 0.1667, 0.2342], ["C", 0.3333, 0.5, 0.2342], ["C", 0.5, 0.8333, 0.2342], ["C", 0.5, 0.3333, 0.2342], ["C", 0.6667, 0.6667, 0.2342], ["C", 0.8333, 0.0, 0.2342], ["C", 0.6667, 0.1667, 0.2342], ["C", 0.8333, 0.5, 0.2342], ["C", 0.0, 0.8333, 0.2342], ["C", 0.0, 0.3333, 0.2342], ["H", 0.1667, 0.6667, 0.2576], ["H", 0.3333, 0.0, 0.2576], ["H", 0.1667, 0.1667, 0.2576], ["H", 0.3333, 0.5, 0.2576], ["H", 0.5, 0.8333, 0.2576], ["H", 0.5, 0.3333, 0.2576], ["H", 0.6667, 0.6667, 0.2576], ["H", 0.8333, 0.0, 0.2576], ["H", 0.6667, 0.1667, 0.2576], ["H", 0.8333, 0.5, 0.2576], ["H", 0.0, 0.8333, 0.2576], ["H", 0.0, 0.3333, 0.2576], ["O", 0.3089, 0.6296, 0.6348], ["O", 0.7234, 0.1849, 0.671], ["O", 0.244, 0.3691, 0.8301], ["O", 0.7866, 0.1943, 0.7594], ["O", 0.296, 0.9288, 0.9194], ["B", 0.5657, 0.5719, 0.7016], ["O", 0.0667, 0.0404, 0.7679], ["O", 0.6408, 0.8511, 0.6342], ["O", 0.084, 0.4098, 0.7644], ["O", 0.2134, 0.1859, 0.8631], ["O", 0.5252, 0.9772, 0.9647], ["B", 0.4316, 0.8574, 0.8415], ["O", 0.9658, 0.0028, 0.6367], ["O", 0.0982, 0.439, 0.9202], ["B", 0.9321, 0.5281, 0.6621], ["O", 0.37, 0.8787, 0.7625], ["B", 0.3508, 0.9113, 0.7319], ["B", 0.8213, 0.1725, 0.6861], ["B", 0.2369, 0.7256, 0.8295], ["O", 0.3464, 0.5016, 0.923], ["B", 0.2265, 0.4967, 0.6501], ["O", 0.1908, 0.4916, 0.6778], ["O", 0.3404, 0.7071, 0.8444], ["O", 0.653, 0.1772, 0.8002], ["O", 0.7853, 0.4915, 0.8063], ["O", 0.6466, 0.3208, 0.9638], ["O", 0.9698, 0.028, 0.8797], ["O", 0.1709, 0.8738, 0.6352], ["B", 0.2862, 0.9975, 0.8943], ["B", 0.8834, 0.6711, 0.7515], ["O", 0.9333, 0.1135, 0.8018], ["O", 0.8047, 0.2411, 0.8996], ["La", 0.4803, 0.1703, 0.8331], ["B", 0.2857, 0.3166, 0.8061], ["O", 0.1124, 0.6469, 0.8166], ["La", 0.9398, 0.8118, 0.6838], ["B", 0.437, 0.6277, 0.7396], ["O", 0.7092, 0.3226, 0.8621], ["O", 0.5531, 0.2583, 0.683], ["B", 0.9994, 0.0378, 0.7957], ["O", 0.6889, 0.7074, 0.873], ["O", 0.5253, 0.5185, 0.6347], ["O", 0.0832, 0.0348, 0.716], ["B", 0.6779, 0.1064, 0.7791], ["La", 0.9205, 0.3763, 0.8045], ["O", 0.8137, 0.6709, 0.962], ["O", 0.0246, 0.6522, 0.6766], ["O", 0.4672, 0.7193, 0.763], ["O", 0.8748, 0.0796, 0.6772], ["La", 0.8016, 0.9601, 0.8423], ["B", 0.6698, 0.6152, 0.8514], ["B", 0.9038, 0.082, 0.6482], ["B", 0.8005, 0.2644, 0.8709], ["B", 0.6527, 0.5997, 0.649], ["O", 0.2009, 0.393, 0.8797], ["B", 0.2184, 0.4292, 0.7626], ["O", 0.0118, 0.5051, 0.9625], ["O", 0.8302, 0.1685, 0.9643], ["O", 0.5089, 0.4328, 0.7074], ["B", 0.2217, 0.4489, 0.9071], ["O", 0.2841, 0.3753, 0.7795], ["O", 0.4956, 0.9684, 0.6343], ["B", 0.0879, 0.5428, 0.9372], ["O", 0.3326, 0.6303, 0.9653], ["O", 0.1727, 0.8325, 0.9638], ["O", 0.8716, 0.1645, 0.6309], ["B", 0.4455, 0.8759, 0.6991], ["O", 0.9006, 0.0675, 0.739], ["O", 0.667, 0.4315, 0.9047], ["O", 0.8269, 0.6961, 0.7774], ["O", 0.6575, 0.3143, 0.6359], ["B", 0.484, 0.8525, 0.7675], ["B", 0.6841, 0.2989, 0.6673], ["B", 0.0208, 0.0525, 0.7404], ["O", 0.653, 0.8373, 0.9645], ["O", 0.0, 0.6488, 0.7549], ["B", 0.1109, 0.06, 0.8774], ["O", 0.8649, 0.2328, 0.8492], ["La", 0.5849, 0.1692, 0.9256], ["O", 0.8084, 0.4372, 0.6766], ["O", 0.2433, 0.9523, 0.7321], ["O", 0.4892, 0.9959, 0.7163], ["B", 0.5509, 0.893, 0.6487], ["O", 0.4716, 0.5045, 0.9654], ["O", 0.3332, 0.2215, 0.8074], ["O", 0.0384, 0.0355, 0.9643], ["O", 0.3421, 0.1941, 0.7117], ["O", 0.4147, 0.1008, 0.8832], ["O", 0.8439, 0.6992, 0.7258], ["La", 0.6509, 0.6276, 0.9263], ["O", 0.3133, 0.7759, 0.7117], ["B", 0.8595, 0.1681, 0.7376], ["O", 0.6596, 0.6396, 0.6775], ["B", 0.6655, 0.4124, 0.8761], ["O", 0.6049, 0.4638, 0.8556], ["B", 0.7756, 0.6097, 0.8024], ["O", 0.8823, 0.2488, 0.7123], ["O", 0.3136, 0.1341, 0.6367], ["B", 0.177, 0.1172, 0.9497], ["La", 0.9418, 0.1491, 0.9237], ["O", 0.3228, 0.8869, 0.827], ["O", 0.5171, 0.854, 0.6769], ["O", 0.0058, 0.9434, 0.815], ["O", 0.5656, 0.9526, 0.8467], ["B", 0.2019, 0.8108, 0.9362], ["B", 0.2338, 0.0508, 0.7105], ["O", 0.6501, 0.9661, 0.9225], ["B", 0.2407, 0.0034, 0.6512], ["O", 0.5396, 0.6617, 0.7187], ["B", 0.2209, 0.3154, 0.8581], ["O", 0.2107, 0.9835, 0.6803], ["O", 0.1808, 0.3663, 0.6345], ["La", 0.1364, 0.858, 0.7849], ["O", 0.147, 0.6764, 0.9241], ["O", 0.3003, 0.5082, 0.7379], ["O", 0.1716, 0.1562, 0.9226], ["O", 0.2052, 0.3657, 0.966], ["O", 0.6149, 0.958, 0.7772], ["O", 0.7181, 0.6669, 0.8232], ["B", 0.6118, 0.9275, 0.95], ["O", 0.7902, 0.6602, 0.6355], ["B", 0.4717, 0.2917, 0.6997], ["B", 0.3336, 0.499, 0.9553], ["La", 0.0914, 0.5404, 0.716], ["O", 0.1515, 0.9572, 0.8831], ["O", 0.9741, 0.4964, 0.6354], ["O", 0.3051, 0.1509, 0.9643]]}, "structure_after_r2scan": {"lattice_angstrom": [[9.228, 5.328, 0.0], [-9.228, 5.328, 0.0], [0.0, 0.0, 45.7]], "sites_fractional": [["Si", 0.9934, 0.5002, 0.6002], ["Si", 0.1673, 0.8394, 0.6002], ["Si", 0.9922, 0.9996, 0.5999], ["Si", 0.1684, 0.3388, 0.5995], ["Si", 0.3274, 0.659, 0.5995], ["Si", 0.3307, 0.1623, 0.6009], ["Si", 0.5019, 0.5006, 0.599], ["Si", 0.6596, 0.8355, 0.5982], ["Si", 0.499, 0.9945, 0.5989], ["Si", 0.6644, 0.3268, 0.6017], ["Si", 0.825, 0.6642, 0.5989], ["Si", 0.8383, 0.1675, 0.5971], ["C", 0.1631, 0.6682, 0.5874], ["C", 0.3347, 0.0005, 0.5858], ["C", 0.1635, 0.1659, 0.5877], ["C", 0.3354, 0.4989, 0.585], ["C", 0.4921, 0.8272, 0.5848], ["C", 0.4977, 0.33, 0.5875], ["C", 0.664, 0.6695, 0.5852], ["C", 0.8295, 0.9969, 0.5843], ["C", 0.6668, 0.1635, 0.5863], ["C", 0.8273, 0.4983, 0.5864], ["C", 0.9959, 0.8327, 0.5874], ["C", 0.0015, 0.3386, 0.5853], ["Si", 0.1661, 0.6672, 0.5452], ["Si", 0.334, 0.0, 0.5446], ["Si", 0.1661, 0.1667, 0.5452], ["Si", 0.3341, 0.4999, 0.5443], ["Si", 0.4981, 0.8316, 0.5441], ["Si", 0.4993, 0.3322, 0.5453], ["Si", 0.666, 0.6674, 0.5442], ["Si", 0.8326, 0.9989, 0.5438], ["Si", 0.6666, 0.1662, 0.5448], ["Si", 0.832, 0.4993, 0.5449], ["Si", 0.999, 0.8331, 0.545], ["Si", 0.0006, 0.335, 0.5444], ["C", 0.1667, 0.5, 0.5309], ["C", 0.3333, 0.8333, 0.5309], ["C", 0.1667, 1.0, 0.5309], ["C", 0.3333, 0.3333, 0.5309], ["C", 0.5, 0.6667, 0.5309], ["C", 0.5, 0.1667, 0.5309], ["C", 0.6667, 0.5, 0.5309], ["C", 0.8333, 0.8333, 0.5309], ["C", 0.6667, 1.0, 0.5309], ["C", 0.8333, 0.3333, 0.5309], ["C", 0.0, 0.6667, 0.5309], ["C", 0.0, 0.1667, 0.5309], ["Si", 0.1667, 0.5, 0.4895], ["Si", 0.3333, 0.8333, 0.4895], ["Si", 0.1667, 1.0, 0.4895], ["Si", 0.3333, 0.3333, 0.4895], ["Si", 0.5, 0.6667, 0.4895], ["Si", 0.5, 0.1667, 0.4895], ["Si", 0.6667, 0.5, 0.4895], ["Si", 0.8333, 0.8333, 0.4895], ["Si", 0.6667, 1.0, 0.4895], ["Si", 0.8333, 0.3333, 0.4895], ["Si", 0.0, 0.6667, 0.4895], ["Si", 0.0, 0.1667, 0.4895], ["C", 0.1667, 0.6667, 0.4757], ["C", 0.3333, 0.0, 0.4757], ["C", 0.1667, 0.1667, 0.4757], ["C", 0.3333, 0.5, 0.4757], ["C", 0.5, 0.8333, 0.4757], ["C", 0.5, 0.3333, 0.4757], ["C", 0.6667, 0.6667, 0.4757], ["C", 0.8333, 0.0, 0.4757], ["C", 0.6667, 0.1667, 0.4757], ["C", 0.8333, 0.5, 0.4757], ["C", 0.0, 0.8333, 0.4757], ["C", 0.0, 0.3333, 0.4757], ["Si", 0.1667, 0.6667, 0.4344], ["Si", 0.3333, 0.0, 0.4344], ["Si", 0.1667, 0.1667, 0.4344], ["Si", 0.3333, 0.5, 0.4344], ["Si", 0.5, 0.8333, 0.4344], ["Si", 0.5, 0.3333, 0.4344], ["Si", 0.6667, 0.6667, 0.4344], ["Si", 0.8333, 0.0, 0.4344], ["Si", 0.6667, 0.1667, 0.4344], ["Si", 0.8333, 0.5, 0.4344], ["Si", 0.0, 0.8333, 0.4344], ["Si", 0.0, 0.3333, 0.4344], ["C", 1.0, 0.5, 0.4207], ["C", 0.1667, 0.8333, 0.4207], ["C", 0.0, 0.0, 0.4207], ["C", 0.1667, 0.3333, 0.4207], ["C", 0.3333, 0.6667, 0.4207], ["C", 0.3333, 0.1667, 0.4207], ["C", 0.5, 0.5, 0.4207], ["C", 0.6667, 0.8333, 0.4207], ["C", 0.5, 1.0, 0.4207], ["C", 0.6667, 0.3333, 0.4207], ["C", 0.8333, 0.6667, 0.4207], ["C", 0.8333, 0.1667, 0.4207], ["Si", 1.0, 0.5, 0.3793], ["Si", 0.1667, 0.8333, 0.3793], ["Si", 0.0, 0.0, 0.3793], ["Si", 0.1667, 0.3333, 0.3793], ["Si", 0.3333, 0.6667, 0.3793], ["Si", 0.3333, 0.1667, 0.3793], ["Si", 0.5, 0.5, 0.3793], ["Si", 0.6667, 0.8333, 0.3793], ["Si", 0.5, 1.0, 0.3793], ["Si", 0.6667, 0.3333, 0.3793], ["Si", 0.8333, 0.6667, 0.3793], ["Si", 0.8333, 0.1667, 0.3793], ["C", 0.1667, 0.6667, 0.3655], ["C", 0.3333, 0.0, 0.3655], ["C", 0.1667, 0.1667, 0.3655], ["C", 0.3333, 0.5, 0.3655], ["C", 0.5, 0.8333, 0.3655], ["C", 0.5, 0.3333, 0.3655], ["C", 0.6667, 0.6667, 0.3655], ["C", 0.8333, 0.0, 0.3655], ["C", 0.6667, 0.1667, 0.3655], ["C", 0.8333, 0.5, 0.3655], ["C", 0.0, 0.8333, 0.3655], ["C", 0.0, 0.3333, 0.3655], ["H", 0.1667, 0.6667, 0.3421], ["H", 0.3333, 0.0, 0.3421], ["H", 0.1667, 0.1667, 0.3421], ["H", 0.3333, 0.5, 0.3421], ["H", 0.5, 0.8333, 0.3421], ["H", 0.5, 0.3333, 0.3421], ["H", 0.6667, 0.6667, 0.3421], ["H", 0.8333, 0.0, 0.3421], ["H", 0.6667, 0.1667, 0.3421], ["H", 0.8333, 0.5, 0.3421], ["H", 0.0, 0.8333, 0.3421], ["H", 0.0, 0.3333, 0.3421], ["Si", 0.0029, 0.5015, 0.9986], ["Si", 0.17, 0.8333, 0.9996], ["Si", 0.0078, 0.0057, 0.0002], ["Si", 0.1743, 0.3391, 0.0015], ["Si", 0.3344, 0.6611, 0.0012], ["Si", 0.3327, 0.166, 0.0006], ["Si", 0.498, 0.5002, 0.0017], ["Si", 0.6668, 0.8325, 0.0012], ["Si", 0.5067, 0.9969, 0.0008], ["Si", 0.6651, 0.332, 0.9988], ["Si", 0.8326, 0.6676, 0.9976], ["Si", 0.8355, 0.1697, 0.9996], ["C", 0.1687, 0.667, 0.0132], ["C", 0.3381, 1.0, 0.0127], ["C", 0.1696, 0.1696, 0.0149], ["C", 0.3358, 0.5007, 0.0166], ["C", 0.5, 0.83, 0.0146], ["C", 0.4997, 0.3332, 0.0134], ["C", 0.6679, 0.6667, 0.0136], ["C", 0.8366, 0.0007, 0.0128], ["C", 0.6683, 0.1671, 0.0139], ["C", 0.835, 0.5008, 0.0119], ["C", 0.0025, 0.8344, 0.0122], ["C", 0.0033, 0.3357, 0.0131], ["Si", 0.1667, 0.6664, 0.0548], ["Si", 0.3345, 0.0, 0.0547], ["Si", 0.1672, 0.1675, 0.0555], ["Si", 0.3336, 0.5, 0.0564], ["Si", 0.4996, 0.8323, 0.0555], ["Si", 0.4996, 0.3331, 0.0549], ["Si", 0.6669, 0.6666, 0.055], ["Si", 0.8341, 0.0002, 0.0547], ["Si", 0.6669, 0.167, 0.0549], ["Si", 0.8337, 0.5002, 0.054], ["Si", 0.0, 0.8331, 0.0544], ["Si", 0.0004, 0.3339, 0.0547], ["C", 0.1667, 0.5, 0.0688], ["C", 0.3333, 0.8333, 0.0688], ["C", 0.1667, 1.0, 0.0688], ["C", 0.3333, 0.3333, 0.0688], ["C", 0.5, 0.6667, 0.0688], ["C", 0.5, 0.1667, 0.0688], ["C", 0.6667, 0.5, 0.0688], ["C", 0.8333, 0.8333, 0.0688], ["C", 0.6667, 1.0, 0.0688], ["C", 0.8333, 0.3333, 0.0688], ["C", 0.0, 0.6667, 0.0688], ["C", 0.0, 0.1667, 0.0688], ["Si", 0.1667, 0.5, 0.1102], ["Si", 0.3333, 0.8333, 0.1102], ["Si", 0.1667, 1.0, 0.1102], ["Si", 0.3333, 0.3333, 0.1102], ["Si", 0.5, 0.6667, 0.1102], ["Si", 0.5, 0.1667, 0.1102], ["Si", 0.6667, 0.5, 0.1102], ["Si", 0.8333, 0.8333, 0.1102], ["Si", 0.6667, 1.0, 0.1102], ["Si", 0.8333, 0.3333, 0.1102], ["Si", 0.0, 0.6667, 0.1102], ["Si", 0.0, 0.1667, 0.1102], ["C", 0.1667, 0.6667, 0.124], ["C", 0.3333, 0.0, 0.124], ["C", 0.1667, 0.1667, 0.124], ["C", 0.3333, 0.5, 0.124], ["C", 0.5, 0.8333, 0.124], ["C", 0.5, 0.3333, 0.124], ["C", 0.6667, 0.6667, 0.124], ["C", 0.8333, 0.0, 0.124], ["C", 0.6667, 0.1667, 0.124], ["C", 0.8333, 0.5, 0.124], ["C", 0.0, 0.8333, 0.124], ["C", 0.0, 0.3333, 0.124], ["Si", 0.1667, 0.6667, 0.1653], ["Si", 0.3333, 0.0, 0.1653], ["Si", 0.1667, 0.1667, 0.1653], ["Si", 0.3333, 0.5, 0.1653], ["Si", 0.5, 0.8333, 0.1653], ["Si", 0.5, 0.3333, 0.1653], ["Si", 0.6667, 0.6667, 0.1653], ["Si", 0.8333, 0.0, 0.1653], ["Si", 0.6667, 0.1667, 0.1653], ["Si", 0.8333, 0.5, 0.1653], ["Si", 0.0, 0.8333, 0.1653], ["Si", 0.0, 0.3333, 0.1653], ["C", 1.0, 0.5, 0.1789], ["C", 0.1667, 0.8333, 0.1789], ["C", 0.0, 0.0, 0.1789], ["C", 0.1667, 0.3333, 0.1789], ["C", 0.3333, 0.6667, 0.1789], ["C", 0.3333, 0.1667, 0.1789], ["C", 0.5, 0.5, 0.1789], ["C", 0.6667, 0.8333, 0.1789], ["C", 0.5, 1.0, 0.1789], ["C", 0.6667, 0.3333, 0.1789], ["C", 0.8333, 0.6667, 0.1789], ["C", 0.8333, 0.1667, 0.1789], ["Si", 1.0, 0.5, 0.2204], ["Si", 0.1667, 0.8333, 0.2204], ["Si", 0.0, 0.0, 0.2204], ["Si", 0.1667, 0.3333, 0.2204], ["Si", 0.3333, 0.6667, 0.2204], ["Si", 0.3333, 0.1667, 0.2204], ["Si", 0.5, 0.5, 0.2204], ["Si", 0.6667, 0.8333, 0.2204], ["Si", 0.5, 1.0, 0.2204], ["Si", 0.6667, 0.3333, 0.2204], ["Si", 0.8333, 0.6667, 0.2204], ["Si", 0.8333, 0.1667, 0.2204], ["C", 0.1667, 0.6667, 0.2342], ["C", 0.3333, 0.0, 0.2342], ["C", 0.1667, 0.1667, 0.2342], ["C", 0.3333, 0.5, 0.2342], ["C", 0.5, 0.8333, 0.2342], ["C", 0.5, 0.3333, 0.2342], ["C", 0.6667, 0.6667, 0.2342], ["C", 0.8333, 0.0, 0.2342], ["C", 0.6667, 0.1667, 0.2342], ["C", 0.8333, 0.5, 0.2342], ["C", 0.0, 0.8333, 0.2342], ["C", 0.0, 0.3333, 0.2342], ["H", 0.1667, 0.6667, 0.2576], ["H", 0.3333, 0.0, 0.2576], ["H", 0.1667, 0.1667, 0.2576], ["H", 0.3333, 0.5, 0.2576], ["H", 0.5, 0.8333, 0.2576], ["H", 0.5, 0.3333, 0.2576], ["H", 0.6667, 0.6667, 0.2576], ["H", 0.8333, 0.0, 0.2576], ["H", 0.6667, 0.1667, 0.2576], ["H", 0.8333, 0.5, 0.2576], ["H", 0.0, 0.8333, 0.2576], ["H", 0.0, 0.3333, 0.2576], ["O", 0.3142, 0.6303, 0.635], ["O", 0.7307, 0.1864, 0.6722], ["O", 0.2587, 0.3837, 0.8304], ["O", 0.8111, 0.2085, 0.7609], ["O", 0.3042, 0.935, 0.92], ["B", 0.5835, 0.5736, 0.7028], ["O", 0.0877, 0.0411, 0.7681], ["O", 0.6454, 0.8515, 0.6343], ["O", 0.1057, 0.4126, 0.763], ["O", 0.2317, 0.2044, 0.8646], ["O", 0.5284, 0.9789, 0.9646], ["B", 0.4782, 0.8864, 0.8406], ["O", 0.9682, 0.0015, 0.6368], ["O", 0.1053, 0.4449, 0.9206], ["B", 0.9389, 0.5277, 0.6622], ["O", 0.3868, 0.8855, 0.7627], ["B", 0.3655, 0.9178, 0.7321], ["B", 0.8293, 0.1728, 0.6869], ["B", 0.2987, 0.7403, 0.8255], ["O", 0.3526, 0.5064, 0.9234], ["B", 0.2351, 0.4973, 0.6503], ["O", 0.2066, 0.4928, 0.6785], ["O", 0.4136, 0.7353, 0.8389], ["O", 0.6829, 0.2201, 0.8003], ["O", 0.8767, 0.5673, 0.8133], ["O", 0.647, 0.3223, 0.9639], ["O", 0.9867, 0.0435, 0.8796], ["O", 0.1722, 0.8757, 0.6356], ["B", 0.2997, 0.008, 0.8951], ["B", 0.8969, 0.6762, 0.7514], ["O", 0.9634, 0.1172, 0.8034], ["O", 0.8184, 0.2408, 0.898], ["La", 0.4973, 0.1828, 0.8344], ["B", 0.3103, 0.3382, 0.8068], ["O", 0.179, 0.6536, 0.8119], ["La", 0.9511, 0.8155, 0.6828], ["B", 0.4714, 0.6533, 0.7407], ["O", 0.73, 0.3334, 0.8614], ["O", 0.5601, 0.2606, 0.6835], ["B", 0.0285, 0.0414, 0.7964], ["O", 0.7068, 0.7176, 0.8744], ["O", 0.5305, 0.5189, 0.635], ["O", 0.0938, 0.0359, 0.7162], ["B", 0.6995, 0.1359, 0.781], ["La", 0.9575, 0.4021, 0.805], ["O", 0.816, 0.6726, 0.9625], ["O", 0.0331, 0.6511, 0.6769], ["O", 0.5181, 0.7561, 0.7623], ["O", 0.8797, 0.0779, 0.6776], ["La", 0.8239, 0.969, 0.842], ["B", 0.6937, 0.6317, 0.8519], ["B", 0.9061, 0.0804, 0.6484], ["B", 0.822, 0.2753, 0.8696], ["B", 0.6591, 0.5978, 0.6489], ["O", 0.2143, 0.4111, 0.8793], ["B", 0.2463, 0.4491, 0.763], ["O", 0.0138, 0.5087, 0.9625], ["O", 0.8316, 0.1708, 0.9643], ["O", 0.5254, 0.436, 0.7104], ["B", 0.2296, 0.458, 0.9073], ["O", 0.3161, 0.402, 0.7804], ["O", 0.4982, 0.9676, 0.6345], ["B", 0.0938, 0.5483, 0.9376], ["O", 0.3315, 0.6295, 0.9657], ["O", 0.1758, 0.8366, 0.9639], ["O", 0.8742, 0.1637, 0.6314], ["B", 0.4599, 0.8847, 0.6993], ["O", 0.9195, 0.0756, 0.7412], ["O", 0.6874, 0.442, 0.904], ["O", 0.8377, 0.7041, 0.7765], ["O", 0.6632, 0.3132, 0.6362], ["B", 0.5103, 0.876, 0.7683], ["B", 0.6904, 0.2996, 0.6677], ["B", 0.0368, 0.0552, 0.7413], ["O", 0.654, 0.8369, 0.9646], ["O", 0.0078, 0.6446, 0.7556], ["B", 0.1291, 0.077, 0.8783], ["O", 0.8975, 0.2575, 0.8482], ["La", 0.6032, 0.1766, 0.9256], ["O", 0.8151, 0.4383, 0.6767], ["O", 0.2575, 0.9577, 0.7326], ["O", 0.505, 0.0037, 0.7169], ["B", 0.5566, 0.8944, 0.6487], ["O", 0.4745, 0.5072, 0.9658], ["O", 0.361, 0.2461, 0.809], ["O", 0.0413, 0.0375, 0.9642], ["O", 0.3511, 0.1985, 0.7126], ["O", 0.4298, 0.1117, 0.8847], ["O", 0.8638, 0.7062, 0.7251], ["La", 0.6563, 0.6263, 0.9267], ["O", 0.3273, 0.7848, 0.7118], ["B", 0.8785, 0.1759, 0.7388], ["O", 0.6691, 0.634, 0.6777], ["B", 0.6893, 0.425, 0.8753], ["O", 0.6337, 0.4804, 0.8544], ["B", 0.8197, 0.6473, 0.8048], ["O", 0.8935, 0.25, 0.7129], ["O", 0.3192, 0.1359, 0.6368], ["B", 0.1813, 0.1198, 0.9501], ["La", 0.9517, 0.1553, 0.9247], ["O", 0.3579, 0.8997, 0.8276], ["O", 0.5302, 0.8614, 0.6773], ["O", 0.0378, 0.9473, 0.8153], ["O", 0.6034, 0.9923, 0.8484], ["B", 0.2085, 0.8166, 0.9364], ["B", 0.2441, 0.0537, 0.7109], ["O", 0.6565, 0.9687, 0.9229], ["B", 0.2476, 0.0059, 0.6514], ["O", 0.5679, 0.6711, 0.7196], ["B", 0.2349, 0.331, 0.8584], ["O", 0.2222, 0.9865, 0.6806], ["O", 0.1838, 0.3665, 0.6347], ["La", 0.1494, 0.8481, 0.7858], ["O", 0.1541, 0.6819, 0.9244], ["O", 0.3298, 0.5428, 0.7403], ["O", 0.1779, 0.161, 0.9229], ["O", 0.2082, 0.3656, 0.9661], ["O", 0.6262, 0.9866, 0.7819], ["O", 0.7442, 0.6915, 0.8241], ["B", 0.6143, 0.928, 0.9502], ["O", 0.7962, 0.6595, 0.6354], ["B", 0.482, 0.295, 0.7009], ["B", 0.337, 0.5008, 0.9557], ["La", 0.1072, 0.5438, 0.7158], ["O", 0.1672, 0.972, 0.8835], ["O", 0.9797, 0.4957, 0.6356], ["O", 0.3077, 0.1528, 0.9648]]}, "definitions": "The barrier for holes is the channel's valence edge less the insulator's, and that for electrons is the insulator's conduction edge less the channel's. By our own rule, the glass's valence edge passes over one filled level for every 20 anions, which in oxides usually puts it 0.2 to 0.7 eV under the highest, and with nitrogen can put it further. Its conduction edge passes over up to as many empty levels that are spread over fewer than ten atoms.", "run_times": ["r²SCAN and HSE06 on the channel's crystal (8 atoms): 8 s on 16 vCPUs (Intel Xeon).", "melt, quench and vibrations of the glass with PET-MAD, 6 runs (125 atoms): 1,100 to 3,054 s each on 4 vCPUs (AMD EPYC, Intel Xeon).", "r²SCAN relaxation of the glass in the DFT code, 6 runs (125 atoms): 341 to 1,145 s each on 16 vCPUs (AMD EPYC, Intel Xeon).", "levels of the glass in the DFT code, once with HSE06 and twice with dielectric-dependent PBE0, 6 runs (125 atoms): 296 to 749 s each on 16 vCPUs (AMD EPYC, Intel Xeon).", "melt and quench of the insulator on the channel with PET-MAD, 10 runs (295 atoms): 1,241 to 2,439 s each on 16 vCPUs (AMD EPYC).", "r²SCAN relaxation of the stack in the DFT code, 10 runs (391 atoms): 272 to 603 s each on 16 vCPUs (AMD EPYC, Intel Xeon)."]}